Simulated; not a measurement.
{"series": "Core levels after adsorption of the methylaluminium chlorides on AlN(0001), with three F for every four top Al atoms", "what_changes": "the number of Cl", "about": "These values are gathered from the members' own records, and the series may have further members that aren't given here. A pair of members is compared in the methods that have both. The methods disagree on it if two put it in opposite orders, each by more than any stated margin, and it's otherwise too close to tell if one is within that margin. Signs are counted likewise. A percentage is null where the mean size is within the margin. Agreement between methods doesn't show that they're right.", "quantities": [{"quantity": "Al 2p3/2 binding energy from the clean face's vacuum level, in eV", "methods_and_checks": ["Plane-wave PAW DFT in VASP 6.6.1, as the difference of total energies with and without a core hole, corrected on a surface for the hole's periodic images. Each functional takes the same structure, which r²SCAN+rVV10 in our DFT code relaxed, mostly from a learned potential's proposal. Each element's binding energies are tied to one measured line, so the functionals' agreement on their size shows little, and it's their changes between members that test them. The runs have a frozen core, and on our test molecules r²SCAN's 2p shifts of Al, Si, P and S were on average 6 to 7% larger than all-electron PySCF's, by up to 0.6 eV, and some metals' were off by as large a share or more. A small shift whose initial- and final-state parts nearly cancel can be off by a larger one. A member with unlike atoms of an element gives the sort that its note names. Unless the quantity names an element, that atom can be of another element from one member to the next, as the one that binds comes first. Outside metals each face has its own zero, its vacuum level, so a change of binding energy between faces includes that of their potentials, and spectra wouldn't show it as it stands. Members can differ in their site and coverage, and their own records have the known errors."], "members": [{"member": "AlMe3", "note": "2p3/2 of Al in AlMe3, bonded to 3 C, and to F of the surface; its own record has a doubt; its sort is unchecked against measurements", "r²SCAN": 80.8, "HSE06": 80.82, "PBEsol": 80.61}, {"member": "AlMe2Cl", "note": "2p3/2 of Al in AlMe2Cl, bonded to 2 C and Cl, and to F of the surface; its own record has a doubt; its sort is unchecked against measurements", "r²SCAN": 81.17, "HSE06": 81.18, "PBEsol": 80.97}, {"member": "AlCl3", "note": "2p3/2 of Al in AlCl3, bonded to 3 Cl, and to 2 F of the surface; its own record has a doubt; its sort is unchecked against measurements", "r²SCAN": 82.46, "HSE06": 82.49, "PBEsol": 82.14}], "agreement": {"margin": 0.1, "all methods": {"on_each_member's_sign": {"agree": 3, "disagree": 0}, "on_each_pair's_order": {"agree": 3, "disagree": 0}}, "HSE06 against r²SCAN": {"on_each_member's_sign": {"agree": 3, "disagree": 0}, "on_each_pair's_order": {"agree": 3, "disagree": 0}, "mean_difference": 0.02, "mean_absolute_difference_as_percent_of_the_mean_size": 0.0, "mean_absolute_difference_in_changes_between_members_as_percent_of_their_mean_size": 1.2}, "PBEsol against r²SCAN": {"on_each_member's_sign": {"agree": 3, "disagree": 0}, "on_each_pair's_order": {"agree": 3, "disagree": 0}, "mean_difference": -0.237, "mean_absolute_difference_as_percent_of_the_mean_size": 0.3, "mean_absolute_difference_in_changes_between_members_as_percent_of_their_mean_size": 7.8}}}, {"quantity": "shift of the named atom's line from the free molecule's, in eV", "methods_and_checks": ["Plane-wave PAW DFT in VASP 6.6.1, as the difference of total energies with and without a core hole, corrected on a surface for the hole's periodic images. Each functional takes the same structure, which r²SCAN+rVV10 in our DFT code relaxed, mostly from a learned potential's proposal. Each element's binding energies are tied to one measured line, so the functionals' agreement on their size shows little, and it's their changes between members that test them. The runs have a frozen core, and on our test molecules r²SCAN's 2p shifts of Al, Si, P and S were on average 6 to 7% larger than all-electron PySCF's, by up to 0.6 eV, and some metals' were off by as large a share or more. A small shift whose initial- and final-state parts nearly cancel can be off by a larger one. A member with unlike atoms of an element gives the sort that its note names. Unless the quantity names an element, that atom can be of another element from one member to the next, as the one that binds comes first. Outside metals each face has its own zero, its vacuum level, so a change of binding energy between faces includes that of their potentials, and spectra wouldn't show it as it stands. Members can differ in their site and coverage, and their own records have the known errors."], "members": [{"member": "AlMe3", "note": "2p3/2 of Al in AlMe3, bonded to 3 C, and to F of the surface; counted from free AlMe3's Al bonded to 3 C; its own record has a doubt; its sort is unchecked against measurements", "r²SCAN": 1.46, "HSE06": 1.52, "PBEsol": 1.29}, {"member": "AlMe2Cl", "note": "2p3/2 of Al in AlMe2Cl, bonded to 2 C and Cl, and to F of the surface; counted from free AlMe2Cl's Al bonded to 2 C and Cl; its own record has a doubt; its sort is unchecked against measurements", "r²SCAN": 0.71, "HSE06": 0.75, "PBEsol": 0.6}, {"member": "AlCl3", "note": "2p3/2 of Al in AlCl3, bonded to 3 Cl, and to 2 F of the surface; counted from free AlCl3's Al bonded to 3 Cl; its own record has a doubt; its sort is unchecked against measurements", "r²SCAN": -0.18, "HSE06": -0.15, "PBEsol": -0.26}], "agreement": {"margin": 0.1, "all methods": {"on_each_member's_sign": {"agree": 3, "disagree": 0}, "on_each_pair's_order": {"agree": 3, "disagree": 0}}, "HSE06 against r²SCAN": {"on_each_member's_sign": {"agree": 3, "disagree": 0}, "on_each_pair's_order": {"agree": 3, "disagree": 0}, "mean_difference": 0.0433, "mean_absolute_difference_as_percent_of_the_mean_size": 5.5, "mean_absolute_difference_in_changes_between_members_as_percent_of_their_mean_size": 1.8}, "PBEsol against r²SCAN": {"on_each_member's_sign": {"agree": 3, "disagree": 0}, "on_each_pair's_order": {"agree": 3, "disagree": 0}, "mean_difference": -0.12, "mean_absolute_difference_as_percent_of_the_mean_size": 15.3, "mean_absolute_difference_in_changes_between_members_as_percent_of_their_mean_size": 5.5}}}, {"quantity": "C 1s binding energy from the clean face's vacuum level, in eV", "methods_and_checks": ["Plane-wave PAW DFT in VASP 6.6.1, as the difference of total energies with and without a core hole, corrected on a surface for the hole's periodic images. Each functional takes the same structure, which r²SCAN+rVV10 in our DFT code relaxed, mostly from a learned potential's proposal. Each element's binding energies are tied to one measured line, so the functionals' agreement on their size shows little, and it's their changes between members that test them. The runs have a frozen core, and on our test molecules r²SCAN's 2p shifts of Al, Si, P and S were on average 6 to 7% larger than all-electron PySCF's, by up to 0.6 eV, and some metals' were off by as large a share or more. A small shift whose initial- and final-state parts nearly cancel can be off by a larger one. A member with unlike atoms of an element gives the sort that its note names. Unless the quantity names an element, that atom can be of another element from one member to the next, as the one that binds comes first. Outside metals each face has its own zero, its vacuum level, so a change of binding energy between faces includes that of their potentials, and spectra wouldn't show it as it stands. Members can differ in their site and coverage, and their own records have the known errors."], "members": [{"member": "AlMe3", "note": "1s of C in AlMe3, bonded to 3 H and Al, and to Al of the surface; its own record has a doubt; its sort is unchecked against measurements", "r²SCAN": 290.08, "HSE06": 290.15, "PBEsol": 290.15}, {"member": "AlMe2Cl", "note": "1s of C in AlMe2Cl, bonded to 3 H and Al, and to Al of the surface; its own record has a doubt; its sort is unchecked against measurements", "r²SCAN": 290.25, "HSE06": 290.33, "PBEsol": 290.31}], "agreement": {"margin": 0.1, "all methods": {"on_each_member's_sign": {"agree": 2, "disagree": 0}, "on_each_pair's_order": {"agree": 1, "disagree": 0}}, "HSE06 against r²SCAN": {"on_each_member's_sign": {"agree": 2, "disagree": 0}, "on_each_pair's_order": {"agree": 1, "disagree": 0}, "mean_difference": 0.075, "mean_absolute_difference_as_percent_of_the_mean_size": 0.0, "mean_absolute_difference_in_changes_between_members_as_percent_of_their_mean_size": 5.9}, "PBEsol against r²SCAN": {"on_each_member's_sign": {"agree": 2, "disagree": 0}, "on_each_pair's_order": {"agree": 1, "disagree": 0}, "mean_difference": 0.065, "mean_absolute_difference_as_percent_of_the_mean_size": 0.0, "mean_absolute_difference_in_changes_between_members_as_percent_of_their_mean_size": 5.9}}}, {"quantity": "shift from the substrate's own line, of a surface atom that the species has changed, in eV", "methods_and_checks": ["Plane-wave PAW DFT in VASP 6.6.1, as the difference of total energies with and without a core hole, corrected on a surface for the hole's periodic images. Each functional takes the same structure, which r²SCAN+rVV10 in our DFT code relaxed, mostly from a learned potential's proposal. Each element's binding energies are tied to one measured line, so the functionals' agreement on their size shows little, and it's their changes between members that test them. The runs have a frozen core, and on our test molecules r²SCAN's 2p shifts of Al, Si, P and S were on average 6 to 7% larger than all-electron PySCF's, by up to 0.6 eV, and some metals' were off by as large a share or more. A small shift whose initial- and final-state parts nearly cancel can be off by a larger one. A member with unlike atoms of an element gives the sort that its note names. Unless the quantity names an element, that atom can be of another element from one member to the next, as the one that binds comes first. Outside metals each face has its own zero, its vacuum level, so a change of binding energy between faces includes that of their potentials, and spectra wouldn't show it as it stands. Members can differ in their site and coverage, and their own records have the known errors."], "members": [{"member": "AlMe3", "note": "2p3/2 of surface Al bonded to 3 N, and to C of the species; its own record has a doubt; its sort is unchecked against measurements. Its polar slab has a field that, by a PBEsol test of one ending, lowers the top's lines against the substrate's own by roughly 0.55 eV, which can be most of a shift.", "r²SCAN": -0.14, "HSE06": -0.14, "PBEsol": -0.14}, {"member": "AlMe2Cl", "note": "2p3/2 of surface Al bonded to 3 N, and to C of the species; its own record has a doubt; its sort is unchecked against measurements. Its polar slab has a field that, by a PBEsol test of one ending, lowers the top's lines against the substrate's own by roughly 0.55 eV, which can be most of a shift.", "r²SCAN": 0.03, "HSE06": 0.03, "PBEsol": 0.02}, {"member": "AlCl3", "note": "2p3/2 of surface Al bonded to 3 N, and to Cl of the species; its own record has a doubt; its sort is unchecked against measurements. Its polar slab has a field that, by a PBEsol test of one ending, lowers the top's lines against the substrate's own by roughly 0.55 eV, which can be most of a shift.", "r²SCAN": 0.17, "HSE06": 0.17, "PBEsol": 0.14}], "agreement": {"margin": 0.1, "all methods": {"on_each_member's_sign": {"agree": 2, "disagree": 0, "too_close_to_tell": 1}, "on_each_pair's_order": {"agree": 3, "disagree": 0}}, "HSE06 against r²SCAN": {"on_each_member's_sign": {"agree": 2, "disagree": 0, "too_close_to_tell": 1}, "on_each_pair's_order": {"agree": 3, "disagree": 0}, "mean_difference": 0.0, "mean_absolute_difference_as_percent_of_the_mean_size": 0.0, "mean_absolute_difference_in_changes_between_members_as_percent_of_their_mean_size": 0.0}, "PBEsol against r²SCAN": {"on_each_member's_sign": {"agree": 2, "disagree": 0, "too_close_to_tell": 1}, "on_each_pair's_order": {"agree": 3, "disagree": 0}, "mean_difference": -0.0133, "mean_absolute_difference_as_percent_of_the_mean_size": 11.8, "mean_absolute_difference_in_changes_between_members_as_percent_of_their_mean_size": 9.7}}}, {"quantity": "Cl 2p3/2 binding energy from the clean face's vacuum level, in eV", "methods_and_checks": ["Plane-wave PAW DFT in VASP 6.6.1, as the difference of total energies with and without a core hole, corrected on a surface for the hole's periodic images. Each functional takes the same structure, which r²SCAN+rVV10 in our DFT code relaxed, mostly from a learned potential's proposal. Each element's binding energies are tied to one measured line, so the functionals' agreement on their size shows little, and it's their changes between members that test them. The runs have a frozen core, and on our test molecules r²SCAN's 2p shifts of Al, Si, P and S were on average 6 to 7% larger than all-electron PySCF's, by up to 0.6 eV, and some metals' were off by as large a share or more. A small shift whose initial- and final-state parts nearly cancel can be off by a larger one. A member with unlike atoms of an element gives the sort that its note names. Unless the quantity names an element, that atom can be of another element from one member to the next, as the one that binds comes first. Outside metals each face has its own zero, its vacuum level, so a change of binding energy between faces includes that of their potentials, and spectra wouldn't show it as it stands. Members can differ in their site and coverage, and their own records have the known errors."], "members": [{"member": "AlMe2Cl", "note": "2p3/2 of Cl in AlMe2Cl, bonded to Al, and to Al of the surface; its own record has a doubt; its sort is unchecked against measurements", "r²SCAN": 206.22, "HSE06": 206.24, "PBEsol": 206.17}, {"member": "AlCl3", "note": "2p3/2 of Cl in AlCl3, bonded to Al, and to Al of the surface; the mean of 1 at 205.30 and 1 at 205.69 in r²SCAN; its own record has a doubt; its sort is unchecked against measurements", "r²SCAN": 205.49, "HSE06": 205.51, "PBEsol": 205.49}], "agreement": {"margin": 0.1, "all methods": {"on_each_member's_sign": {"agree": 2, "disagree": 0}, "on_each_pair's_order": {"agree": 1, "disagree": 0}}, "HSE06 against r²SCAN": {"on_each_member's_sign": {"agree": 2, "disagree": 0}, "on_each_pair's_order": {"agree": 1, "disagree": 0}, "mean_difference": 0.02, "mean_absolute_difference_as_percent_of_the_mean_size": 0.0, "mean_absolute_difference_in_changes_between_members_as_percent_of_their_mean_size": 0.0}, "PBEsol against r²SCAN": {"on_each_member's_sign": {"agree": 2, "disagree": 0}, "on_each_pair's_order": {"agree": 1, "disagree": 0}, "mean_difference": -0.025, "mean_absolute_difference_as_percent_of_the_mean_size": 0.0, "mean_absolute_difference_in_changes_between_members_as_percent_of_their_mean_size": 6.8}}}]}